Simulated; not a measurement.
{"formula": "Ca3AgZn8", "space_group": "R3m", "property": "electric field gradients and quadrupole couplings", "method": {"name": "r²SCAN", "program": "dft", "known_error": "In our tests on 74 crystals, 83 quadrupole couplings of various elements lay typically 10% from the measured ones, and within 25% four times in five, though small ones can be far off."}, "notes": ["The gradients are for atoms at rest. Vzz is the tensor's principal value of largest size. A coupling is the size of eQVzz/h, for the isotope's tabulated quadrupole moment Q (Stone, IAEA, INDC(NDS)-0833, 2021). A site's number counts its element's sites in the structure's order."], "caution": "Some of these results are doubtful; see the notes after them.", "values": {"sites": {"Ca1": {"Vzz_1e21_V_per_m2": null}, "Ca2": {"Vzz_1e21_V_per_m2": -0.34, "asymmetry": 0.0, "isotope": "43Ca", "quadrupole_coupling_size_MHz": 0.335, "highest_NQR_line_MHz": 0.072}, "Ca3": {"Vzz_1e21_V_per_m2": 0.18, "asymmetry": 0.0, "isotope": "43Ca", "quadrupole_coupling_size_MHz": 0.177, "highest_NQR_line_MHz": 0.038}, "Ag": {"Vzz_1e21_V_per_m2": 0.39, "asymmetry": 0.0}, "Zn1": {"Vzz_1e21_V_per_m2": -2.52, "asymmetry": 0.0, "Vzz_axis": "along c", "isotope": "67Zn", "quadrupole_coupling_size_MHz": 7.43, "highest_NQR_line_MHz": 2.23}, "Zn2": {"Vzz_1e21_V_per_m2": 1.67, "asymmetry": 0.0, "Vzz_axis": "along c", "isotope": "67Zn", "quadrupole_coupling_size_MHz": 4.93, "highest_NQR_line_MHz": 1.48}, "Zn3": {"Vzz_1e21_V_per_m2": -2.0, "asymmetry": 0.74, "Vzz_axis": "at right angles to c", "isotope": "67Zn", "quadrupole_coupling_size_MHz": 5.91, "highest_NQR_line_MHz": 1.63}, "Zn4": {"Vzz_1e21_V_per_m2": 2.2, "asymmetry": 0.53, "Vzz_axis": "at right angles to c", "isotope": "67Zn", "quadrupole_coupling_size_MHz": 6.48, "highest_NQR_line_MHz": 1.85}}}, "structure": {"cell": {"a": 5.361, "c": 26.515}, "sites": [["Ca", "3a", 0, 0, 0], ["Ca", "3a", 0, 0, 0.1269], ["Ca", "3a", 0, 0, 0.5086], ["Ag", "3a", 0, 0, 0.6294], ["Zn", "3a", 0, 0, 0.3147], ["Zn", "3a", 0, 0, 0.8174], ["Zn", "9b", 0.1673, 0.8327, 0.3975], ["Zn", "9b", 0.1671, 0.8329, 0.9001]], "relaxed_in": "r²SCAN", "starting_structure": "a calculated one from the Alexandria database"}, "ground_state": {"method": "r²SCAN", "program": "dft", "energy_above_hull_meV_per_atom": 59, "magnetic_order": "none"}, "notes_on_the_results": {"notes": ["In 10²¹ V/m², Vzz comes out as −0.11 (asymmetry 0.00) at Ca1. That isn't given as a value, since it changes much with the k-points.", "At Zn3, a coarser mesh of k-points changes the gradient by 9%.", "At Ca2, Ca3 and Ag, a coarser mesh of k-points may change the gradient by up to a quarter, or by 0.04 × 10²¹ V/m² where it is small."]}, "run_times": {"this_property": ["r²SCAN single point with electric field gradients (12 atoms, 864 k-points): 25 s on 16 vCPUs (AMD EPYC).", "r²SCAN single point with electric field gradients (12 atoms, 500 k-points): 55 s on 4 vCPUs (AMD EPYC).", "Together these used 10 vCPU-minutes."]}}